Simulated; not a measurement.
{"formula": "V6NiIr5", "space_group": "P2/m", "property": "plasma frequency and Fermi velocity", "method": {"name": "r²SCAN", "program": "The DFT code and BoltzTraP2 26.3.1", "known_error": "In our tests on 28 metals, its plasma frequencies missed the measured ones by 13% in the median and were mostly too high, most of all in the magnets Fe and FeSn, at 1.7 and 2.6 times the measured."}, "notes": ["BoltzTraP2 interpolated the bands from 10818 irreducible k-points. The sums over the Fermi surface are at 300 K, without spin–orbit coupling. The plasma frequency is Drude's, unscreened. All electrons are taken to have one mean free path λ, which isn't calculated. Correlations that make electrons heavier are left out.", "These are the figures of the magnetic order that is given, and can change much with that order.", "The remaining notes are on the crystal's structure and ground state.", "r²SCAN can give a metal moments that are too large, or that the real one lacks, and can choose the wrong order."], "structure": {"cell": {"a": 4.534, "b": 5.456, "c": 6.523, "beta": 92.81}, "sites": [["V", "2i", 0, 0.2473, 0], ["V", "4o", 0.3393, 0.2474, 0.6658], ["Ni", "1d", 0.5, 0, 0], ["Ir", "1e", 0.5, 0.5, 0], ["Ir", "2m", 0.1645, 0, 0.3252], ["Ir", "2n", 0.1674, 0.5, 0.3339]], "relaxed_in": "r²SCAN", "starting_structure": "a calculated one from the Alexandria database"}, "values": {"plasma_frequency_eV": 3.66, "rms_fermi_velocity_1e5_m_per_s": 3.03, "resistivity_times_mean_free_path_1e-16_ohm_m2": 12.6, "lowest_plasma_frequency_eV": 3.02, "highest_plasma_frequency_eV": 4.13, "resistivity_times_mean_free_path_along_best_axis_1e-16_ohm_m2": 10.4, "resistivity_times_mean_free_path_along_worst_axis_1e-16_ohm_m2": 18.5}, "ground_state": {"method": "r²SCAN", "program": "dft", "energy_above_hull_meV_per_atom": 54, "magnetic_order": "antiferromagnetic"}, "notes_on_the_results": {"notes": ["The plasma frequency is 4.13 eV at 11° from the normal to the bc plane, 3.75 at 11° from c and 3.02 along b, with a root mean square of 3.66. On their own k-mesh, these sums have 0.75 states per eV and atom at the Fermi level.", "The resistivity times λ is 10.4 × 10⁻¹⁶ Ω m² at 8° from the normal to the bc plane, 11.4 at 8° from c and 18.5 along b, with a harmonic mean of 12.6."]}, "run_times": {"this_property": ["r²SCAN single point with band energies, 73 runs (24 atoms, 288 k-points, spin-polarised): from 70 s (bands at 82 k-points) to 5.2 min (bands at 280 k-points) on 16 vCPUs, summing to 2.6 h.", "BoltzTraP2, band interpolation and Boltzmann transport, 4 runs (24 atoms, 36 bands): from 7 s (82 irreducible k-points) to 24 s (1,422 irreducible k-points) on 4 vCPUs (AMD EPYC), summing to 51 s.", "BoltzTraP2, band interpolation and Boltzmann transport, 2 runs (24 atoms, 36 bands): 51 s (3,914 irreducible k-points) and 6.6 min (10,818 irreducible k-points) on 32 vCPUs (AMD EPYC).", "Together these used 45 vCPU-hours."]}}